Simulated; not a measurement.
{"formula": "Sm2EuBeO5", "space_group": "P2_1/c", "property": "electric field gradients and quadrupole couplings", "method": {"name": "r²SCAN", "program": "our DFT code", "known_error": "In our tests on 74 crystals, none a known magnet or with a U, 83 quadrupole couplings lay typically 10% from the measured ones, but small ones can be far off, and in four salts with nearly degenerate d orbitals Fe's Mössbauer splittings were mostly 1.6 to 3 times too large."}, "notes": ["The gradients are for atoms at rest. Vzz is the tensor's principal value of largest size. A coupling is the size of eQVzz/h, for the isotope's tabulated quadrupole moment Q (Stone, IAEA, INDC(NDS)-0833, 2021). A site's number counts its element's sites in the structure's order.", "Spin–orbit coupling is left out, which can move the gradients at and beside Eu. In our tests it moved some heavy elements' by next to nothing, and Bi's in Bi₂Se₃ by over half.", "We haven't compared a gradient at Eu with measurement, so the known error doesn't cover it.", "The gradients are those of the magnetic state, whose order, uneven filling of the orbitals or slight distortion can give a site a gradient or an asymmetry that the structure's symmetry forbids. Where it makes a site's atoms differ, the largest is given. An NQR line leaves out the hyperfine field of that order, which would split it.", "Any hyperfine field from the 4f moments of Sm is left out.", "The remaining notes are on the crystal's structure and ground state.", "Sm is calculated as trivalent, with its 4f electrons held in the core, so their moment and levels are left out. Its PAW file is pslibrary's, regenerated with an added f projector that was set by agreement with VASP.", "r²SCAN can make the volume of a compound of divalent Eu 5% too small. Sm's empty 4f level may really lie below the conduction band, and narrow the gap.", "r²SCAN puts europium's filled 4f states too high, so the real gap may be much wider than r²SCAN's.", "r²SCAN can choose the wrong magnetic order, or give one to a crystal that really has none."], "caution": "Some of these results are doubtful; see the notes after them.", "values": {"sites": {"Sm1": {"Vzz_1e21_V_per_m2": null}, "Sm2": {"Vzz_1e21_V_per_m2": null}, "Eu": {"Vzz_1e21_V_per_m2": 9.0, "asymmetry": 0.2, "isotope": "151Eu", "quadrupole_coupling_size_MHz": 197, "highest_NQR_line_MHz": 58.5}, "Be": {"Vzz_1e21_V_per_m2": -0.2, "asymmetry": 0.84, "isotope": "9Be", "quadrupole_coupling_size_MHz": 0.258, "highest_NQR_line_MHz": 0.144}, "O1": {"Vzz_1e21_V_per_m2": -1.33, "asymmetry": 0.76, "Vzz_axis": "at 60° to its shortest bond (to Be)", "isotope": "17O", "quadrupole_coupling_size_MHz": 0.825, "highest_NQR_line_MHz": 0.227}, "O2": {"Vzz_1e21_V_per_m2": 1.93, "asymmetry": 0.98, "isotope": "17O", "quadrupole_coupling_size_MHz": 1.2, "highest_NQR_line_MHz": 0.317}, "O3": {"Vzz_1e21_V_per_m2": 0.88, "asymmetry": 0.57, "Vzz_axis": "at 63° to its shortest bond (to Be)", "isotope": "17O", "quadrupole_coupling_size_MHz": 0.543, "highest_NQR_line_MHz": 0.154}, "O4": {"Vzz_1e21_V_per_m2": 0.53, "asymmetry": 0.53, "Vzz_axis": "at 35° to its shortest bond (to Be)", "isotope": "17O", "quadrupole_coupling_size_MHz": 0.325, "highest_NQR_line_MHz": 0.093}, "O5": {"Vzz_1e21_V_per_m2": -0.52, "asymmetry": 0.21, "Vzz_axis": "at 65° to its shortest bond (to Be)", "isotope": "17O", "quadrupole_coupling_size_MHz": 0.324, "highest_NQR_line_MHz": 0.096}}}, "structure": {"cell": {"a": 7.189, "b": 6.499, "c": 9.44, "beta": 90.3}, "sites": [["Sm", "4e", 0.0233, 0.083, 0.1752], ["Sm", "4e", 0.2507, 0.5963, 0.0236], ["Eu", "4e", 0.4791, 0.0813, 0.1722], ["Be", "4e", 0.2462, 0.1919, 0.9], ["O", "4e", 0.0576, 0.1848, 0.4325], ["O", "4e", 0.2271, 0.6665, 0.7776], ["O", "4e", 0.2322, 0.133, 0.7258], ["O", "4e", 0.2326, 0.5223, 0.4901], ["O", "4e", 0.4394, 0.1937, 0.4334]], "relaxed_in": "r²SCAN", "starting_structure": "a measured one from the Crystallography Open Database"}, "ground_state": {"method": "r²SCAN", "program": "our DFT code", "energy_above_hull_meV_per_atom": 0, "magnetic_order_without_the_4f_moments_of_Sm": "ferromagnetic", "kind_of_order_is_decided_in_this_method": false}, "notes_on_the_results": {"notes": ["In 10²¹ V/m², Vzz comes out as −9.92 (asymmetry 0.99) at Sm1 and −9.65 (asymmetry 0.97) at Sm2. That isn't given as a value, since the 4f electrons are frozen as a round shell, which leaves out their own gradient.", "By Löwdin's projections, O1's p orbital along the axis of Vzz holds 1.69 electrons, and the two across it 1.66 each on average; O2's p orbital along the axis of Vzz holds 1.64 electrons, and the two across it 1.67 each on average; O3's p orbital along the axis of Vzz holds 1.65 electrons, and the two across it 1.66 each on average. These counts move charge from anions to cations, so they compare only between sites with like neighbours, and to about 0.03 electron. In our tests an imbalance of under 0.2 electron followed the gradient poorly.", "Where the asymmetry is near 1, Vzz's sign and axis say little.", "The remaining notes are on the crystal's structure and ground state.", "The magnetic order is undecided, since the lowest states are too close to rank with confidence.", "The gap depends on the order: in r²SCAN and on the same k-points, another state, with opposed spins and no net moment, has a gap that is 0.11 eV wider."]}, "run_times": {"this_property": ["Our DFT code, r²SCAN single point with electric field gradients (36 atoms, 96 k-points, spin-polarised): 76 s on 16 vCPUs (AMD EPYC).", "Our DFT code, r²SCAN single point (36 atoms, 96 k-points, spin-polarised): 1.8 min on 16 vCPUs (AMD EPYC).", "Together these used 49 vCPU-minutes."]}}